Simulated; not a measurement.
{"formula": "MgZrWO6", "space_group": "P4_2nm", "property": "electronic permittivity and Born charges", "method": {"name": "HSE06 perturbation theory, with the ions held, on the structure from r²SCAN", "program": "dft", "known_error": "In our tests of HSE06 on 19 crystals without moments, the electronic permittivity was typically 2% from the measured one, and at worst 35% too low."}, "notes": ["The indices and the reflectance, at normal incidence, hold well below the gap and above the vibrations, and the polarisability is by Clausius and Mossotti's relation. A single permittivity is a mean over directions, and the single index and the reflectance follow from the mean electronic permittivity. The principal indices are listed lowest first, and the birefringence is their spread.", "Tensors have x along a and y in the plane of a and b, and a Born tensor is that of the atom at its site's listed position, with a row for each direction of the field. An element's sites are numbered in the structure's order.", "The structure's stability wasn't tested in HSE06.", "The values leave out spin–orbit coupling.", "The remaining notes are on the crystal's structure and ground state.", "The gap in r²SCAN is typically 20 to 30% too narrow, by our tests."], "values": {"electronic_permittivity": 4.51, "refractive_index": 2.12, "principal_refractive_indices": [2.1, 2.1, 2.17], "birefringence": 0.071, "reflectance_below_the_gap": 0.129, "electronic_polarisability_Å3_per_formula_unit": 13.5, "electronic_permittivity_tensor": [[4.41, 0, 0], [0, 4.41, 0], [0, 0, 4.71]], "born_charges_e": [{"site": "Mg", "mean": 2.43, "tensor": [[2.37, -0.23, 0], [-0.23, 2.37, 0], [0, 0, 2.56]]}, {"site": "Zr", "mean": 5.99, "tensor": [[5.78, -0.66, 0], [-0.66, 5.78, 0], [0, 0, 6.41]]}, {"site": "W", "mean": 7.92, "tensor": [[7.67, -0.76, 0], [-0.76, 7.67, 0], [0, 0, 8.4]]}, {"site": "O1", "mean": -2.54, "tensor": [[-1.86, -0.6, 0.43], [-0.6, -1.86, 0.43], [0.44, 0.44, -3.9]]}, {"site": "O2", "mean": -2.83, "tensor": [[-2.87, -1.51, -1.12], [-1.51, -2.87, -1.12], [-0.89, -0.89, -2.75]]}, {"site": "O3", "mean": -2.8, "tensor": [[-3.19, -1.89, 0.68], [-1.89, -3.19, 0.68], [0.66, 0.66, -2.03]]}]}, "structure": {"cell": {"a": 4.75, "c": 9.275}, "sites": [["Mg", "2a", 0, 0, 0], ["Zr", "2a", 0, 0, 0.3316], ["W", "2a", 0, 0, 0.667], ["O", "4c", 0.1906, 0.1906, 0.5149], ["O", "4c", 0.1908, 0.1908, 0.8217], ["O", "4c", 0.2126, 0.2126, 0.1691]], "relaxed_in": "r²SCAN", "starting_structure": "a calculated one from the Alexandria database"}, "ground_state": {"method": "r²SCAN", "program": "dft", "energy_above_hull_meV_per_atom": 73, "magnetic_order": "none"}, "run_times": {"this_property": ["HSE06 single point (18 atoms, 18 k-points): 20 s on 16 vCPUs (Intel Xeon).", "HSE06 DFPT permittivity and Born charges with their ground state (18 atoms, 18 k-points, further k-points of its own for the field's response): 80 s on 16 vCPUs (Intel Xeon).", "Together these used 27 vCPU-minutes."]}}